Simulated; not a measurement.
{"formula": "RuRhZnSn", "space_group": "F-43m", "property": "surface energy and work function", "of": {"face": "(1 1 1)", "terminations": ["half a plane of Rh, with Zn at 0.89 Å beneath it as cut", "half a plane of Rh, with Sn at 0.89 Å beneath it as cut"]}, "method": {"name": "r²SCAN on a slab", "program": "dft", "known_error": "In our r²SCAN tests, work functions were 0.2 eV too low on average and up to 0.7 (37 faces of 16 crystals), and five elements' mean surface energies within 21% of measurement; compounds' are untested."}, "notes": ["The surface stress is rough: in our test on one face of a metal, it went from 0.8 to 1.9 N/m with the mesh and the thickness.", "The cut leaves half of one plane on each side, and a face that ends in a whole plane can have very different values.", "The cut breaks 18.1 Ru–Rh (3.10 Å), 18.1 Zn–Sn (3.10 Å), 12.0 Rh–Sn (2.68 Å), 12.0 Rh–Zn (2.68 Å), 6.0 Ru–Sn (2.68 Å) and 6.0 Ru–Zn (2.68 Å) bonds per nm², for the two new faces together.", "The slab's two sides differ, so its energy and stress are their means, and any pair of numbers is in the order of the terminations.", "The slab is bare and stoichiometric. A learned potential (PET-OMat) chose its cut and starting positions, from which r²SCAN relaxed it, with its middle held. A reconstruction may have been missed, and no other thickness was tried.", "The values leave out spin–orbit coupling."], "structure": {"cell": {"a": 6.195}, "sites": [["Ru", "4a", 0, 0, 0], ["Rh", "4b", 0.5, 0.5, 0.5], ["Zn", "4c", 0.25, 0.25, 0.25], ["Sn", "4d", 0.75, 0.75, 0.75]], "relaxed_in": "r²SCAN", "starting_structure": "a calculated one from the Alexandria database", "slab": {"atoms": 32, "thickness_A": 14.3, "surface_cell": {"a": 4.38, "b": 7.59, "gamma": 90.0}}}, "values": {"mean_surface_energy_J_per_m2": 2.04, "work_function_eV": [4.63, 4.67], "mean_tensile_surface_stress_averaged_over_directions_N_per_m": 2.2, "outer_atoms_move_out_from_slab_middle_A": [{"Rh": -0.3}, {"Rh": -0.3}]}, "ground_state": {"method": "r²SCAN", "program": "dft", "energy_above_hull_meV_per_atom": 2, "magnetic_order": "none"}, "notes_on_the_results": {"notes": ["Another cut of this face gives 2.06 J/m², as the mean of its two sides."]}, "run_times": {"this_property": ["The learned potential PET-OMat, first guess at the structure, which DFT may not use (4 atoms): 8 s on 4 vCPUs (AMD EPYC).", "The learned potential PET-OMat, screening and relaxations of candidate slabs, 3 runs (at most 112 atoms): from 17 s (1 face) to 58 s (8 faces) on 16 vCPUs (AMD EPYC), summing to 95 s.", "r²SCAN relaxation in a fixed cell, 6 runs (cell with vacuum): from 9 s (16 atoms, 81 k-points, 5 steps) to 2.0 min (40 atoms, 36 k-points, 6 steps) on 16 vCPUs, summing to 5.8 min.", "r²SCAN single point, 6 runs: from 24 s (20 atoms, 169 k-points, cell with vacuum) to 74 s (28 atoms, 117 k-points, cell with vacuum) on 16 vCPUs, summing to 4.5 min.", "r²SCAN single point, 5 runs: from 53 s (4 atoms, 3,549 k-points) to 2.1 min (8 atoms, 1,701 k-points) on 4 vCPUs (Intel Xeon), summing to 7.1 min.", "Together these used 3.6 vCPU-hours.", "These runs were for 6 cuts of its faces together."]}}